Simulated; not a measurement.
{"film": "amorphous In–Zn oxide (In:Zn = 1:3)", "defect": "an oxygen vacancy", "series": "Oxygen vacancies in amorphous In–Zn oxide (In:Zn = 1:3), from site to site", "method": "Plane-wave PAW DFT in our DFT code, at the one k-point (¼, ¼, ¼) and at the film's own fixed lattice. r²SCAN found the structures, with the middle of a smooth cutoff at 330 eV in the searches and then at 540 eV. HSE06, DD-PBE0 and HISS are single points at those structures, at 510 eV. DD-PBE0 has 1/ε∞ = 0.252 of exact exchange, by the film's calculated ε∞, and HISS is a double range-separated hybrid. An even number of electrons was relaxed without spin, and then tested for a lower magnetic state in r²SCAN, but in the hybrids only at saddles with a narrow gap. \"HSE06, relaxed\" is no single point, but has each structure converged again in HSE06. At each charge DFT relaxed starting structures about the site, and for a full shell that stayed there a learned potential proposed more. The lowest form at the site was taken, which needn't be the lowest in the cell. Where hops were searched, it then settled, step by step, into any lower minimum that it reaches with its electrons kept, either over less than 0.2 eV or, if that minimum is no hop away, by a way no higher than its lowest hop. Values are for the settled form unless they say otherwise. A vacancy lies at that O site of the perfect film which is left over when all O are matched to those by the least movement, so it can move while trapped electrons stay on some of the same metals. An ionised one often settles at another site, and its main level then includes that move. Annealing, which wasn't done, would let an ionised one find lower sites and the glass close up further about it, and so raise its levels. A formation energy has the Fermi level at the conduction edge, counts O from ½O₂ and H from ½H₂ at rest, and has Kumagai and Oba's correction for a charge's images. A level (q/q′) is the Fermi level at which those charges tie. Levels are counted from the same method's conduction edge in the perfect cell, with its atoms at rest, so a negative one is in the gap and a positive one in the band. That edge is at Γ, from a 2×2×2 mesh. Electrons that spread over more than a quarter of the atoms are the band's, and give no value. Atoms' shares and charges, lengths and harmonic wavenumbers are r²SCAN's. A free energy adds the ideal gas and three modes for each atom that comes or goes, and no other change in the film's vibrations or edges. To see whether the glass itself had relaxed, each full shell's form was undone, with any missing O put back in the best of up to 25 holes. A form one hop away wasn't, and may include such a gain. It's the end of one of the lowest few hops, and others may end lower. In, Ga and Zn count as bonded to O within 2.65, 2.35 and 2.5 Å, and to H within 2.45, 2.2 and 2.25. A bond to O is broken or made if it passes that by 0.15 Å on both sides. Coordinates are in Å from the O, the vacant site, the H or the middle of two H.", "film's_making": "The film is modelled by 7 cubic, periodic and stoichiometric cells of 153 atoms, with no surface and no hydrogen of their own. A learned potential cooled each from a melt, at 30 K/ps from 1,900 to 700 K, at no pressure. Most compositions were cooled more slowly, but those like this one then tend to crystallise. 3 more of this film's cells were dropped for beginning to crystallise. r²SCAN relaxed the cells to zero pressure, though a cube keeps a shear stress of about 1 GPa, and aged them: it put a vacancy (neutral, and +2) or a proton at each O, or a hydride beside each metal atom, relaxed, undid that and relaxed again, and kept any form that was over 0.04 eV lower with no O–O or metal–metal bond. A wider search can still find lower ones. A sputtered or ALD film isn't made so, and its structure may differ.", "known_errors": "At 34 sites r²SCAN's search was repeated with twice the effort and another seed. Of their 60 forms, 49 kept their energy within 0.05 eV. Seven came out lower, by up to 0.4 eV (about 30% of r²SCAN's gap), and four higher, by up to 0.75. Forms in five compositions were relaxed again in cells eight times as large, in r²SCAN at the lower cutoff and with no new search. Some bare vacancies then gave their electrons to the band, and fell by 0.4 to 1.5 eV (30% of r²SCAN's gap or more), so the small cell can hold forms that a film wouldn't. They were all three neutral ones whose filled level lay within 0.3 eV of the conduction edge, three of 13 from there to 0.7, and seven of nine at +1 within 0.6, but none of 13 deeper forms. With electrons kept at the defect, 39 levels moved by 0.05 eV (root mean square; 4% of that gap), and 81 formation energies by 0.06, but 20 others, in which more than five atoms move over 0.5 Å, by 0.18 (15%). At the same structures, 16 r²SCAN levels differed in VASP by 0.04 eV, and 40 formation energies by 0.07 (root mean squares; 3 and 5% of the gap). From each method's conduction edge, 29 levels lay on average 0.57 eV higher in r²SCAN than in the RPA with G₀W₀'s edge, and 0.40 higher in HSE06 (19 and 14% of G₀W₀'s gap). DD-PBE0's and HISS's differed from the RPA's by 2 and 5% of it (root mean squares), though their gaps are 17% wider. Where the ionised vacancy barely stays at its site, how far it settles depends on the search. ", "lab_check": "We found no measured thermodynamic level or formation energy of this defect in an amorphous film, so those and their trends with composition are unchecked. In crystalline ZnO, each method makes the vacancy deep, with no stable +1 charge, as is observed. Its filled level's depth there was 32% (1.0 eV) less than its absorption peak's energy in HSE06, which misses our bar of 0.8 eV, and 9 to 11% less in DD-PBE0 and HISS. With no bar set, 53 neutral vacancies' filled levels in amorphous InGaZnO₄ were compared with the mean optical depths of states in two sorts of transistor, which were put down to vacancies only by comparison with DFT. On average HSE06's were 17 and 31% too shallow, DD-PBE0's 36 and 13% too deep, and HISS's within 15%. HSE06's gap of amorphous InGaZnO₄ is 21% under measured ones, and DD-PBE0's and HISS's are 8 to 9% over.", "cell": {"atoms": "In18 Zn54 O81", "side_Å": 12.4, "film's_density_g/cm³": 6.03}, "site": "cell 5, site 93 (In2Zn), an O that was chosen at random, apart from its cell's others", "that_O_in_the_perfect_film": {"its_metals_(and_how_many_O_each_has)": "Zn at 1.93 Å (5 O), In at 2.06 Å (5 O), In at 2.10 Å (5 O)", "Bader_charge_e": -1.27, "electron's_potential_energy_over_the_mean_at_O_eV": 0.15, "atoms_within_3.5_Å_xyz": "O 0.00 0.00 0.00; Zn -1.37 -1.08 0.82; In -0.12 0.34 -2.03; In 1.75 0.73 0.90; O -1.75 -2.08 -0.99; O 2.77 0.53 -0.88; O -1.21 2.28 -1.52; O -0.17 -2.61 1.61; Zn -0.88 1.63 2.47; O -1.43 -0.47 2.85; O 1.48 2.86 0.09; O 1.07 1.67 2.62; O -2.47 1.64 1.43; Zn 2.52 -1.41 -1.66; O 1.15 -1.17 -3.04; Zn -0.37 3.44 -0.19; O 1.76 -2.92 -0.72; Zn -2.87 1.91 -0.52"}, "cell's_gap_eV": {"r²SCAN": 1.01, "HSE06": 2.14, "DD-PBE0": 2.84, "HISS": 3.02, "HSE06, relaxed": 2.17}, "calculated_static_permittivity_in_the_correction": 13.3, "charges": [{"charge": "+2", "starting_structures": "28, of which 5 went to another place or bonding", "has_settled_at_another_O_site": {"its_metals_(and_how_many_O_each_has)": "Zn at 2.01 Å (4 O), Zn at 2.01 Å (4 O), Zn at 2.05 Å (4 O), In at 2.13 Å (5 O)", "Bader_charge_e": -1.3, "electron's_potential_energy_over_the_mean_at_O_eV": 0.06}, "from_the_chosen_site_Å": 3.72, "film's_change": {"furthest_move": "O by 3.85 Å", "move_over_0.5_Å": "6 O and 3 Zn", "bonds_broken": "2 In–O and 6 Zn–O", "bonds_made": "3 In–O and 4 Zn–O"}, "atoms_within_3.5_Å_xyz": "O 1.91 0.98 0.08; Zn 1.28 0.80 1.75; Zn 0.53 -1.71 -1.52; Zn -1.60 1.86 0.37; In -1.43 -1.62 1.23; O 0.03 -2.68 0.10; O -2.16 0.42 1.64; O -0.70 -0.88 -2.72; O 1.63 -1.14 2.31; Zn -2.45 -0.33 -1.91; In 1.47 2.39 -1.40; O -0.33 3.10 -0.45; O -2.62 -1.76 -0.49; O -2.62 1.48 -1.24", "formation_energy_eV": {"r²SCAN": 2.91, "HSE06": 3.29, "DD-PBE0": 3.93, "HISS": 4.39, "HSE06, relaxed": 3.26}, "of_which_the_images'_correction_in_r²SCAN_eV": 0.37, "a_lower_form_one_hop_away": {"hop": "the vacancy moves", "barrier_in_r²SCAN_eV": 0.62, "formation_energy_eV": {"r²SCAN": 2.13, "HSE06": 2.34, "DD-PBE0": 2.97, "HISS": 3.31, "HSE06, relaxed": 2.37}}, "formation_energy_at_the_chosen_site,_before_it_settles_eV": {"r²SCAN": 3.51, "HSE06": 3.74, "DD-PBE0": 4.38, "HISS": 4.71, "HSE06, relaxed": 3.76}}, {"charge": "+1", "starting_structures": "8, of which 1 gave electrons to the conduction band", "trapped_electrons": {"of_the_highest_filled_level": "In with 4 O has 23% (and gains 0.41 e), Zn with 4 O has 7% (and gains 0.12 e)", "closest_of_those_metals": "In–Zn at 3.12 Å, against 3.43 in the perfect film"}, "film's_change": {"furthest_move": "O by 0.97 Å", "move_over_0.5_Å": "4 O and 1 Zn", "bonds_broken": "6 Zn–O", "bonds_made": "5 Zn–O"}, "trapped_electrons'_Kohn–Sham_level_eV": {"r²SCAN": -0.33, "HSE06": -0.85, "DD-PBE0": -1.5, "HISS": -1.33, "HSE06, relaxed": -0.87}, "formation_energy_eV": {"r²SCAN": 3.55, "HSE06": 3.63, "DD-PBE0": 3.96, "HISS": 4.4, "HSE06, relaxed": 3.65}, "of_which_the_images'_correction_in_r²SCAN_eV": 0.12}, {"charge": "0", "starting_structures": "31, of which 1 gave electrons to the conduction band", "trapped_electrons": {"of_the_highest_filled_level": "Zn with 3 O has 14% (and gains 0.43 e), In with 4 O has 13% (and gains 0.50 e), In with 4 O has 8% (and gains 0.29 e)", "closest_of_those_metals": "Zn–In at 2.70 Å, against 3.43 in the perfect film"}, "film's_change": {"furthest_move": "O by 0.95 Å", "move_over_0.5_Å": "4 O and 1 Zn", "bonds_broken": "5 Zn–O", "bonds_made": "3 Zn–O"}, "atoms_within_3.5_Å_xyz": "Zn -0.95 -0.63 0.31; In 1.62 0.64 0.83; In -0.06 0.34 -2.05; O -1.96 0.97 0.99; O -0.20 -2.11 1.47; O -1.75 -1.98 -1.01; O 2.70 0.51 -0.93; O -1.20 2.32 -1.60; O 1.43 2.79 0.06; Zn -0.99 1.66 2.55; O 1.01 1.59 2.60; Zn 2.50 -1.45 -1.72; O 1.70 -2.90 -0.73; Zn -2.83 1.89 -0.58; Zn -0.40 3.44 -0.24", "trapped_electrons'_Kohn–Sham_level_eV": {"r²SCAN": -0.64, "HSE06": -1.28, "DD-PBE0": -1.95, "HISS": -1.83, "HSE06, relaxed": -1.29}, "formation_energy_eV": {"r²SCAN": 3.33, "HSE06": 3.17, "DD-PBE0": 3.19, "HISS": 3.63, "HSE06, relaxed": 3.16}, "a_lower_form_one_hop_away": {"hop": "the vacancy moves", "barrier_in_r²SCAN_eV": 0.99, "formation_energy_eV": {"r²SCAN": 3.02, "HSE06": 2.88, "DD-PBE0": 2.89, "HISS": 3.24, "HSE06, relaxed": 2.84}}}], "level_(+2/0)_from_the_conduction_edge_eV": {"r²SCAN": 0.21, "HSE06": -0.06, "DD-PBE0": -0.37, "HISS": -0.38, "HSE06, relaxed": -0.05}, "that_level_with_the_lower_forms_one_hop_away_eV": {"r²SCAN": 0.45, "HSE06": 0.27, "DD-PBE0": -0.04, "HISS": -0.04, "HSE06, relaxed": 0.23}, "stable_charge_at_the_conduction_edge,_before_any_hop": {"r²SCAN": "+2", "HSE06": "0", "DD-PBE0": "0", "HISS": "0", "HSE06, relaxed": "0"}, "those_methods_agree_on_it": false, "levels_with_every_charge_at_the_chosen_site_eV": {"(+2/0)": {"r²SCAN": -0.09, "HSE06": -0.29, "DD-PBE0": -0.6, "HISS": -0.54, "HSE06, relaxed": -0.3}, "(+2/+1)": {"r²SCAN": 0.04, "HSE06": -0.12, "DD-PBE0": -0.42, "HISS": -0.32, "HSE06, relaxed": -0.12}, "(+1/0)": {"r²SCAN": -0.22, "HSE06": -0.46, "DD-PBE0": -0.77, "HISS": -0.76, "HSE06, relaxed": -0.48}}, "correlation_energy_U_there,_the_second_electron's_level_less_the_first's_eV": {"r²SCAN": -0.26, "HSE06": -0.34, "DD-PBE0": -0.36, "HISS": -0.45, "HSE06, relaxed": -0.36}, "notes": ["At charge +2, the film doesn't go back once the defect is undone, but in r²SCAN stays 0.18 eV over where it began.", "At charge +1, in r²SCAN, the highest filled level lies over the conduction edge or within 0.6 eV of it, so in a larger cell the band may take its electrons.", "In HSE06 and relaxed HSE06, the other charge is the stable one after that hop."], "note_on_the_runs": "A run of rough relaxations has up to four, with the time of all and the steps of the longest.", "run_times": ["rough r²SCAN relaxations of a search, in our DFT code, 41 runs (152 to 153 atoms): 53 to 851 s each on 8 vCPUs (AMD EPYC, Intel Xeon).", "relaxations with a learned potential, and not DFT, 2 runs (152 atoms): 6 s each on one shared H100.", "r²SCAN relaxation and single point, in our DFT code, 6 runs (152 to 153 atoms): 147 to 499 s each on 8 vCPUs (AMD EPYC, Intel Xeon).", "single points in HSE06, DD-PBE0, HISS, with the search for lower states, in our DFT code (152 atoms): 39 s on one H100.", "HSE06 relaxation and single point, in our DFT code (152 atoms): 26 s on one H100.", "rough r²SCAN relaxations of a search, in our DFT code, 12 runs (152 to 153 atoms): 145 to 1,223 s each on 4 vCPUs (AMD EPYC, Intel Xeon).", "single points in HSE06, DD-PBE0, HISS, with the search for lower states, in our DFT code, 4 runs (152 to 153 atoms): 32 to 122 s each on one H200.", "HSE06 relaxation and single point, in our DFT code, 4 runs (152 to 153 atoms): 17 to 46 s each on one H200.", "the molecule O₂ in each method, in our DFT code (2 atoms): 72 s on one H200.", "r²SCAN force constants by finite differences, in our DFT code (153 atoms): 293 s on 8 vCPUs (AMD EPYC).", "single points in r²SCAN, HSE06, DD-PBE0, HISS, with the search for lower states, in our DFT code (153 atoms): 93 s on one H200.", "single points in HSE06, with the search for lower states, in our DFT code (153 atoms): 32 s on one H200."]}